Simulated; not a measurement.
{"formula": "SrSbO2I", "space_group": "Cmcm", "property": "orbital make-up of the electronic states", "method": {"name": "r²SCAN, with Löwdin's projections of the states", "program": "our DFT code", "known_error": "In our tests on 61 crystals, our DFT code and VASP agreed within 0.05 eV on a centre and 1 point on a share nine times in ten, but another choice of orbitals often changes a share by 10 to 60% of itself, and typically moves a centre by 0.1 eV, or by 0.3 for an early metal's d and 0.7 for a metal's p."}, "notes": ["Our DFT code projects the states on free atoms' orbitals, made orthogonal by Löwdin's method, and our own script averages over energy, so counts and shares are approximate.", "A shell's centre is the mean energy of the middle 80% of its filled states, over all its element's atoms, and its marks are the means around their 10% and 90% points. Its count includes its share of the bonds, so a formally empty shell has one too.", "What a shell has below the lowest energy that is counted, as in the 2s bands of N, O and F, is left out, so its count can be short.", "Energies are from the valence-band top, and states are counted down to −12 eV, or −17 for Sb 5s. A shell may have gaps between its marks, so its centre is a mean and needn't be a level. Weight in a distant band can pull a mark far out, and the centre too.", "The shares of the highest filled and the lowest empty state are means over any states that are degenerate with them. Those within 0.3 eV can differ, since a flatter band nearby can outweigh that state.", "The rest of the states lies in shells that aren't named, such as most elements' outer s, or in no orbital, as between the atoms. Most metals' empty p shells aren't projected on, so their neighbours' counts and shares take in part of that weight.", "The empty d shell of Sr is projected on for the shares, and not for the counts.", "The d shell of Sr is wide enough to take in part of the neighbours' states, so its weight in the filled states can be too high.", "These states are calculated without spin–orbit coupling, which would split I 5p and Sb 5p.", "The remaining notes are on the crystal's structure and ground state.", "The gap in r²SCAN is typically 20 to 30% too narrow, by our tests."], "structure": {"cell": {"a": 5.836, "b": 13.739, "c": 5.579}, "sites": [["Sr", "4c", 0, 0.1002, 0.25], ["Sb", "4c", 0, 0.4333, 0.25], ["O", "8e", 0.2792, 0, 0], ["I", "4c", 0, 0.7557, 0.25]], "relaxed_in": "r²SCAN", "starting_structure": "a calculated one, made by putting other elements into a structure from the Materials Project or the Crystallography Open Database and relaxing it with the learned potential PET-OMat"}, "values": {"filled_shells": {"Sb 5s": {"electrons_per_atom": 1.6, "centre_eV": -6.53, "lower_mark_eV": -9.5, "upper_mark_eV": -0.5}, "Sb 5p": {"electrons_per_atom": 1.6, "centre_eV": -3.77, "lower_mark_eV": -5.5, "upper_mark_eV": -0.7}, "O 2p": {"electrons_per_atom": 5.1, "centre_eV": -3.29, "lower_mark_eV": -6.2, "upper_mark_eV": -1.6}, "I 5p": {"electrons_per_atom": 5.7, "centre_eV": -1.79, "lower_mark_eV": -3.1, "upper_mark_eV": -0.7}}, "shares_within_0.3_eV_of_the_valence_band_top_percent": {"O 2p": 41, "Sb 5s": 22, "Sb 5p": 16, "I 5p": 16, "Sr 4d": 1, "the rest": 3}, "shares_within_0.3_eV_of_the_conduction_band_bottom_percent": {"Sb 5p": 59, "Sr 4d": 5, "O 2p": 4, "I 5p": 3, "Sb 5s": 1, "the rest": 28}, "shares_of_the_highest_filled_state_percent": {"O 2p": 41, "Sb 5s": 22, "I 5p": 19, "Sb 5p": 15, "Sr 4d": 1, "the rest": 3}, "shares_of_the_lowest_empty_state_percent": {"Sb 5p": 64, "I 5p": 3, "O 2p": 1, "Sr 4d": 1, "the rest": 31}}, "ground_state": {"method": "r²SCAN", "program": "our DFT code", "energy_above_hull_meV_per_atom": 0, "magnetic_order": "none"}, "run_times": {"this_property": ["Our DFT code, r²SCAN single point with density of states, 2 runs (10 atoms, 5×5×5 k-mesh, 1,210-point k-mesh for the density of states): 24 to 27 s each on 16 vCPUs (Intel Xeon).", "Of these, the runs added for the analysis of the shells (methods run: r²SCAN) used 6.4 vCPU-minutes.", "Of these, the runs added for the analysis of the band edges (methods run: r²SCAN) used 7.2 vCPU-minutes.", "A calculation may also rest on runs that weren't added for it."]}}